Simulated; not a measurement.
{"formula": "LiCaAlF6", "space_group": "P-31c", "property": "the elastic constants, and the bulk, shear and Young's moduli", "method": {"name": "small strains, starting from the crystal as relaxed in PBEsol", "program": "our DFT code", "run_in": "PBEsol", "as_run": ["Our DFT code strained the relaxed crystal, in PBEsol."], "in_general": "The cell is strained slightly along each independent direction, its atoms are relaxed, and the elastic constants are read from the stresses, in the ground state's own method and magnetic order. The moduli are Hill's means for a dense polycrystal at 0 K. They say how a perfect crystal gives at first, and nothing of when it yields or breaks. Our DFT code, VASP or ABINIT gives the forces and stresses, and our own scripts fit the constants to them. Outside our DFT code they also relax the atoms, and they correct VASP's stress for its cutoff."}, "notes": ["Our DFT code strained the relaxed crystal, in PBEsol."], "structure": {"cell": {"a": 5.004, "c": 9.631}, "sites": [["Li", "2c", "1/3", "2/3", 0.25], ["Ca", "2b", 0, 0, 0], ["Al", "2d", "2/3", "1/3", 0.25], ["F", "12i", 0.0289, 0.3744, 0.6428]], "relaxed_in": "PBEsol", "starting_structure": "a measured one from the Crystallography Open Database"}, "values": {"bulk_modulus_in_GPa": 70, "shear_modulus_in_GPa": 37, "Young's_modulus_in_GPa": 94}, "notes_on_the_results": {"notes": ["Elastic constants in GPa (atoms relaxed under strains of about 1%, x along a and y in the plane of a and b): C₁₁ = 117, C₁₂ = 43.4, C₁₃ = 51.7, C₃₃ = 107, C₄₄ = 50.2, C₁₅ = 17.6.", "A polycrystal, by Hill's mean: bulk modulus 70.5 GPa, shear modulus 36.9 GPa, Young's modulus 94.3 GPa, Poisson's ratio 0.28."]}, "run_times": {"this_calculation": ["Our DFT code, PBEsol relaxation in a fixed cell for the elastic constants, 4 runs (18 atoms, 108 k-points, 4 steps): 6 to 7 s each on 16 vCPUs (AMD EPYC), summing to 26 s.", "Our DFT code, PBEsol relaxation in a fixed cell for the elastic constants (18 atoms, 108 k-points, 1 step): 9 s on 4 vCPUs (Intel Xeon).", "Together these used 7.5 vCPU-minutes."]}}